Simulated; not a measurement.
{"formula": "TiCuGe", "space_group": "Pnma", "property": "surface energy and work function", "of": {"face": "(1 0 0)", "termination": "Ti, with Cu at 0.82 Å beneath it as cut"}, "method": {"name": "r²SCAN on a slab", "program": "dft", "known_error": "In our r²SCAN tests, work functions were 0.2 eV too low on average and up to 0.7 (37 faces of 16 crystals), and five elements' mean surface energies within 21% of measurement; compounds' are untested."}, "notes": ["The surface stress is rough: in our test on one face of a metal, it went from 0.8 to 1.9 N/m with the mesh and the thickness.", "The cut breaks 21.8 Ti–Cu (2.83 to 2.94 Å), 14.5 Ti–Ge (2.65 Å), 14.5 Ti–Ti (3.27 to 3.29 Å), 7.3 Cu–Cu (2.87 Å) and 7.3 Cu–Ge (2.47 Å) bonds per nm², for the two new faces together.", "The slab is bare and stoichiometric. A learned potential (PET-OMat) chose its cut and starting positions, from which r²SCAN relaxed it. A reconstruction may have been missed, and no other thickness was tried.", "The remaining notes are on the crystal's structure and ground state.", "A real form can lie above another if it is made at high pressure or temperature. DFT can also misrank two forms, as r²SCAN puts rutile above anatase, and hcp Co above bcc."], "structure": {"cell": {"a": 6.263, "b": 3.799, "c": 7.246}, "sites": [["Ti", "4c", 0.0212, 0.25, 0.1847], ["Cu", "4c", 0.1526, 0.25, 0.5672], ["Ge", "4c", 0.2632, 0.25, 0.8832]], "relaxed_in": "r²SCAN", "starting_structure": "a calculated one from the Materials Project", "slab": {"atoms": 24, "thickness_A": 12.5, "surface_cell": {"a": 3.8, "b": 7.25, "gamma": 90.0}}}, "values": {"surface_energy_J_per_m2": 1.99, "work_function_eV": 3.04, "tensile_surface_stress_averaged_over_directions_N_per_m": -1.7, "outer_atoms_move_out_from_slab_middle_A": {"Ti": -0.4}}, "ground_state": {"method": "r²SCAN", "program": "dft", "energy_above_hull_meV_per_atom": 22, "magnetic_order": "none"}, "notes_on_the_results": {"notes": ["The remaining notes are on the crystal's structure and ground state.", "The crystal lies 22 meV per atom above another structure of this formula, one built by analogy with a form of HfCuGe, in space group I4/mmm."]}, "run_times": {"this_property": ["The learned potential PET-OMat, first guess at the structure, which DFT may not use (12 atoms): 10 s on 4 vCPUs (Intel Xeon).", "The learned potential PET-OMat, screening and relaxations of candidate slabs, 3 runs (at most 112 atoms): from 61 s (1 face) to 4.1 min (13 faces) on 16 vCPUs, summing to 6.2 min.", "r²SCAN relaxation in a fixed cell, 5 runs (cell with vacuum): from 34 s (24 atoms, 50 k-points, 5 steps) to 3.0 min (48 atoms, 30 k-points, 5 steps) on 16 vCPUs, summing to 6.5 min.", "r²SCAN single point, 7 runs: from 18 s (12 atoms, 1,320 k-points) to 2.0 min (48 atoms, 75 k-points, cell with vacuum) on 16 vCPUs, summing to 7.5 min.", "r²SCAN single point, 2 runs (12 atoms): 60 s (1,215 k-points) and 1.9 min (1,296 k-points) on 4 vCPUs (Intel Xeon 6975P-C).", "Together these used 5.6 vCPU-hours.", "These runs were for 5 cuts of its faces together."]}}